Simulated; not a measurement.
{"formula": "ZnIn5Ga", "space_group": "C2/c", "property": "orbital make-up of the electronic states", "method": {"name": "r²SCAN, with Löwdin's projections of the states", "program": "our DFT code", "known_error": "In our tests on 61 crystals, our DFT code and VASP agreed within 0.05 eV on a centre and 1 point on a share nine times in ten, but another choice of orbitals often changes a share by 10 to 60% of itself, and typically moves a centre by 0.1 eV, or by 0.3 for an early metal's d and 0.7 for a metal's p."}, "notes": ["Our DFT code projects the states on free atoms' orbitals, made orthogonal by Löwdin's method, and our own script averages over energy, so counts and shares are approximate.", "A shell's centre is the mean energy of the middle 80% of its filled states, over all its element's atoms, and its marks are the means around their 10% and 90% points. Its count includes its share of the bonds, so a formally empty shell has one too.", "In our tests against measurement (in arXiv:1505.05245 and arXiv:2007.11150), r²SCAN put the d states of Zn and Cd 1.6 to 3.2 eV too high.", "Energies are from the Fermi level, and states are counted down to −17 eV. A shell may have gaps between its marks, so its centre is a mean and needn't be a level. Weight in a distant band can pull a mark far out, and the centre too.", "Densities of states are of both spins, and are converged to about 5%, except beside narrow peaks and in dips. Those at the Fermi level are averaged over about 0.1 eV, so beside a steep edge they take in its tail.", "The rest of the states lies in shells that aren't named, such as most elements' outer s, or in no orbital, as between the atoms. Most metals' empty p shells aren't projected on, so their neighbours' counts and shares take in part of that weight.", "These states are calculated without spin–orbit coupling, which would split In 5p."], "structure": {"cell": {"a": 9.07, "b": 7.097, "c": 10.657, "beta": 101.47}, "sites": [["Zn", "4e", 0, 0.032, 0.25], ["In", "4e", 0, 0.638, 0.25], ["In", "8f", 0.1491, 0.3802, 0.0598], ["In", "8f", 0.2227, 0.3032, 0.3557], ["Ga", "4a", 0, 0, 0]], "relaxed_in": "r²SCAN", "starting_structure": "a calculated one from the Alexandria database"}, "values": {"filled_shells": {"Zn 3d": {"electrons_per_atom": 10.0, "centre_eV": -7.59, "lower_mark_eV": -7.7, "upper_mark_eV": -7.4}, "In 5s": {"electrons_per_atom": 1.3, "centre_eV": -4.72, "lower_mark_eV": -8.6, "upper_mark_eV": -1.1}, "In 5p": {"electrons_per_atom": 1.8, "centre_eV": -3.63, "lower_mark_eV": -8.0, "upper_mark_eV": -0.6}, "Ga 4s": {"electrons_per_atom": 1.4, "centre_eV": -5.47, "lower_mark_eV": -8.9, "upper_mark_eV": -1.4}, "Ga 4p": {"electrons_per_atom": 2.1, "centre_eV": -3.31, "lower_mark_eV": -7.5, "upper_mark_eV": -0.5}}, "states_at_the_fermi_level_per_eV_per_atom": 0.4, "mean_states_per_eV_per_atom_in_ranges_from_the_fermi_level": {"−1.5 to 0 eV": 0.41, "−0.3 to 0 eV": 0.41, "0 to 0.3 eV": 0.4, "0 to 1.5 eV": 0.43}, "shares_at_the_fermi_level_percent": {"In 5p": 54, "In 5s": 21, "Ga 4p": 14, "Ga 4s": 4, "the rest": 8}, "states_at_the_fermi_level_per_eV_per_atom_of_its_element": {"Zn 3d": 0.009, "In 5s": 0.12, "In 5p": 0.3, "Ga 4s": 0.1, "Ga 4p": 0.38}}, "ground_state": {"method": "r²SCAN", "program": "our DFT code", "energy_above_hull_meV_per_atom": 84, "magnetic_order": "none"}, "notes_on_the_results": {"notes": ["Within 1.5 eV of the Fermi level the density of states, per eV and atom and averaged over about 0.1 eV, is highest (0.45) at the upper end of that range. Within 1.5 eV of the Fermi level it is lowest (0.38) at −1.35 eV."]}, "run_times": {"this_property": ["Our DFT code, r²SCAN single point with density of states (14 atoms, 196 k-points, 1,008-point k-mesh for the density of states): 2.1 min on 16 vCPUs (Intel Xeon)."]}}